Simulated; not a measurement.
{"formula": "Sm3Tl5", "space_group": "Cmcm", "property": "surface energy and work function", "of": {"face": "(1 1 1)", "termination": "Sm, with Sm at 0.42 Å and 2 Tl at 0.60 Å beneath it as cut"}, "method": {"name": "r²SCAN on a slab", "program": "our DFT code", "known_error": "In our r²SCAN tests, work functions were 0.2 eV too low on average and up to 0.7 (37 faces of 16 crystals), and five elements' mean surface energies within 21% of measurement; compounds' are untested."}, "notes": ["The surface stress is rough: in our test on one face of a metal, it went from 0.8 to 1.9 N/m with the mesh and the thickness.", "The cut breaks 19.8 Sm–Tl (3.13 to 3.58 Å) and 3.7 Tl–Tl (3.31 to 3.37 Å) bonds per nm², for the two new faces together.", "The slab is bare and stoichiometric. A learned potential (PET-OMat) chose its cut and starting positions, from which r²SCAN relaxed it. A reconstruction may have been missed, and no other thickness was tried.", "The values leave out spin–orbit coupling.", "The remaining notes are on the crystal's structure and ground state.", "Sm is calculated as trivalent, with its 4f electrons held in the core, so their moment and levels are left out. Its PAW file is pslibrary's, regenerated with an added f projector that was set by agreement with VASP.", "The ground state's values with spin–orbit coupling are our DFT code's without it, plus the changes that VASP finds in r²SCAN, since our DFT code can't add it with our PAW files that hold 4f electrons in the core."], "structure": {"cell": {"a": 10.158, "b": 8.235, "c": 10.56}, "sites": [["Sm", "4c", 0, 0.1233, 0.25], ["Sm", "8e", 0.2965, 0, 0], ["Tl", "4c", 0, 0.5076, 0.25], ["Tl", "8f", 0, 0.1938, 0.5413], ["Tl", "8g", 0.2179, 0.7931, 0.25]], "relaxed_in": "r²SCAN", "starting_structure": "a calculated one from the Materials Project", "slab": {"atoms": 32, "thickness_A": 10.9, "surface_cell": {"a": 6.54, "b": 12.42, "gamma": 83.7}}}, "values": {"surface_energy_J_per_m2": 0.77, "work_function_eV": 3.52, "tensile_surface_stress_averaged_over_directions_N_per_m": 1.4, "outer_atoms_move_out_from_slab_middle_A": {"Sm": -0.29}}, "ground_state": {"method": "r²SCAN", "program": "our DFT code", "energy_above_hull_meV_per_atom": 0, "magnetic_order_without_4f_moments": "none"}, "notes_on_the_results": {"notes": ["Another cut of this face gives 0.79 J/m²."]}, "run_times": {"this_property": ["The learned potential PET-OMat, first guess at the structure, which DFT may not use (16 atoms): 8 s on 4 vCPUs (Intel Xeon).", "The learned potential PET-OMat, screening and relaxations of candidate slabs, 3 runs (at most 112 atoms): from 51 s (1 face) to 5.4 min (12 faces) on 16 vCPUs (AMD EPYC), summing to 7.4 min.", "Our DFT code, r²SCAN relaxation in a fixed cell, 5 runs (cell with vacuum): from 38 s (16 atoms, 36 k-points, 6 steps) to 2.1 min (32 atoms, 24 k-points, 7 steps) on 16 vCPUs (Intel Xeon), summing to 8.0 min.", "Our DFT code, r²SCAN single point, 8 runs: from 32 s (16 atoms, 567 k-points) to 2.1 min (32 atoms, 45 k-points, cell with vacuum) on 16 vCPUs (Intel Xeon), summing to 9.8 min.", "Together these used 6.7 vCPU-hours.", "These runs were for 5 cuts of its faces together."]}}